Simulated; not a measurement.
{"what": "the Si 2p and O 1s XPS lines at a defect", "defect": "a dangling bond on Si, backed by three O", "place": "3.5 Å into the amorphous SiO₂ from interface 1, Si(110) under SiO₂", "stack": "SiO₂ on Si(110) (model 2)", "series": ["XPS lines: the dangling bonds of one stack, in a stack of SiO₂ on Si(110) (model 2)"], "model": "The clean cell has 230 atoms and is 10.9 × 11.5 Å in the plane. It repeats 20 Å of Si and 10 Å of amorphous SiO₂, with no vacuum. In the plane the Si has r²SCAN's lattice constant (a = 5.444 Å). The film is one small, fully bonded network of about 2.4 g/cm³, which stands in for the glass. The channel's atoms with one, two and three bonds to O number 5, 1 and 6 at interface 1, and 3, 2 and 6 at interface 2. The cell is one of 48 networks that were annealed by switching bonds under a model of springs, with four H atoms on chosen sorts of site. The learned potential PET-MAD relaxed the lowest, and r²SCAN chose among eight for a low energy, a clean gap, a small field in the channel and a usual density. The cell was aged until 47 anneals and pushes with PET-MAD proposed nothing that r²SCAN put 0.01 eV lower. r²SCAN then relaxed its atoms and its period. A real interface has many local structures, and this is only one.", "method": "XPS binding energies by ΔSCF in VASP 6.6.1, with plane waves to 420 eV and PAW potentials, in the screened hybrid HSE06, the meta-GGA r²SCAN and the GGA PBEsol, each self-consistent. A binding energy is the total energy with one core electron taken from one atom, less the ground state's, with the atoms held. The valence electrons relax about the hole. The hole is spherical and has no spin, and the other core electrons are frozen, so there are no multiplets, spin–orbit splittings, satellites or widths. The structures were relaxed beforehand in our DFT code's HSE06. The runs have the one k-point (¼, ¼, ¼). The electron leaves the cell, and the hole's periodic images are removed by this study's own solution of Komsa and Pasquarello's model, with the layers' calculated optical permittivities. That leaves a lone hole at its nearest interface, with the thick layer on each side going on for ever, and with any layer of under 8.5 Å between them as it is. No layer has free carriers. The defect has the lowest form that a search found near its site, from starts that were built by rule or proposed by learned potentials. It's named as it was built, and its bonds show what it became. Only a few of the added and near atoms have a hole. Most near ones were picked for a bond to an added atom or for the largest change of their potential in our DFT code, so they aren't typical. Each charge has the spin that a search for lower electronic states found in our DFT code, and keeps it with the hole. Of the charges that stayed at the defect, those given are up to three that HSE06 has lowest as the Fermi level crosses the gap of Si, with the one at its top, and the neutral one of a bare O vacancy. None under −4 was tried, and those over +4 only for some impurities and added protons. The defect's own images are removed by that model too, with static permittivities, and its cell is lined up with the clean stack at the far atoms. The PAW files are H, O and Si_GW. VASP's warning from BRMIX comes once, as a charged cell's run starts from neutral atoms' densities, and is harmless there. Where mixing didn't settle, a run went on by direct minimisation, and any error from FEXCP is that first try's.", "known_errors": "Against measurements, this study's HSE06 values (r²SCAN's at metals) were off on average by 0.32 eV (28.4%) in 55 shifts of atoms at interfaces or defects (with the right sign in 50 of the 51 of 0.3 eV or more), 0.33 eV (12.1%) in 16 shifts between layers (with the right sign in 16 of the 16 of 0.3 eV or more) and 0.42 eV (42% of a typical shift of 1 eV) in 38 lines counted from another element's or from a metal's Fermi level. Our marks are 25% with nine right signs in ten for each of the first two groups, and 0.5 eV for the third. By those, the first misses. Without GeO₂'s values, whose miss led us to change Ge's PAW file, the first group was 0.29 eV (26.6%) off, and the first misses. 49 more measured values have no calculated one. A measured peak's assignment to a bonding is itself often inferred, and some were measured on another shell, as Ga's and Ge's 3d. Of the shifts in the first two groups, Si's 36 were 0.20 eV (10.8%) off; O's 12 were 0.50 eV (32.1%) off. As a test of the frozen core, HSE06's shifts between gas molecules were set against all-electron ΔSCF in PySCF: Si 2p was, on average over 5 shifts, 0.26 eV (12%) too large; O 1s was, on average over 15 shifts, 0.02 eV (1%) off. In r²SCAN, a cell of twice the area moved six shifts in three clean stacks by up to 0.04 eV (4% of a shift of 1 eV), and a 4 × 4 mesh of k-points by up to 0.01. A shift between two layers includes this model's interface dipole. Its error can only be judged from the band offsets, which have the functional's own error too. In our DFT code's HSE06 its barrier for holes from Si into amorphous SiO₂, as a mean over its interfaces, is 0.81 eV (18%) under the median of 4 laboratories' measurements. Over this study's defects the size checks average 0.02, 0.03 and 0.07 eV at charges 0, ±1 and ±2 (about 9, 3 and 6% of the initial-state changes), though far-reaching forms have none. At ±3 and ±4, where few have one, the correction for the defect's images averages 0.4 eV (25%). No higher charge has one, so those are the least sure. ", "notes": ["The Fermi levels given are this cell's. With the changes of HSE06's energies in a cell of twice the area, another charge is the lowest over 17% of the gap.", "An unpaired electron splits the lines of the atoms that it lies on, and the values are of the mean.", "No value is given where the far atoms' levels don't move as a lone hole would move them, so that its images can't be removed. That is so in r²SCAN for Si123 in charge +1.", "No value is given where the hole pulls an empty level under the filled ones, and draws electrons into it, which sudden photoemission need not do. That is so in PBEsol for Si123 in charge +1 and O193 in charge +1, and in r²SCAN and PBEsol for Si148 in charge +1 and Si123 in charge 0.", "No value is given where a run didn't converge or gave no result. That is so in HSE06 for Si148 in charge +1.", "No value is given where it wasn't run, as r²SCAN's hole had drawn electrons into an empty level. That is so in HSE06 for Si123 in charge 0."], "conventions": "A shift is positive where the binding energy is higher, and counts from a layer's mean line in the clean stack: Si 2p from that of the Si and O 1s from that of the amorphous SiO₂. A mean line is that of the layer's regular inner atoms, with their mean initial state and the mean screening of up to three of them. A shift's initial-state part is that of the core's Kohn–Sham level in the ground state, and its final-state part is the rest, which comes from how the hole is screened. Each binding energy is calculated as a difference from the same line in a gas, and put on an absolute scale by the measured Si 2p at 107.3 eV in SiH₄ (as given in Ozaki, arXiv:1607.05544, 2016) and O 1s at 539.9 eV in H₂O (as given in Huang, J. Chem. Theory Comput., 20, 7990, 2024). A shift uses no measured value. The valence edge of Si is its bulk's, at the layer's middle in the clean stack, in each functional's own bands, and a crystal's includes spin–orbit coupling. Its distance from this cell's last filled level is our DFT code's, with r²SCAN's for PBEsol. A measurement from the Fermi level is higher by that level's height over the edge. An IAO charge is an atom's charge in our DFT code's intrinsic atomic orbitals, in HSE06, without the hole. Atoms keep their numbers in the clean stack. A depth counts from the plane that divides two layers, which an interface's own atoms can lie on either side of. Both interfaces are Si(110) under SiO₂. Added atoms follow the last. A change is an atom's binding energy with the defect, less its own in the clean stack. Places in Å count from the defect's centre, with z across the layers. A size check is what a cell of twice the area, relaxed again, would add to a line's initial-state part, going by the potential at that atom in our DFT code's HSE06. The values don't include it.", "mean_lines_of_the_clean_stack": [{"line": "Si 2p", "layer": "Si", "inner_atoms": 91, "of_which_a_hole_counts_in_the_mean": 1, "shift_eV": "the zero", "Si 2p binding energy from the valence edge of Si, eV": {"HSE06": 99.14, "r²SCAN": 99.27, "PBEsol": 99.6}, "standard_deviation_of_their_initial_state_shifts_in_PBEsol_eV": 0.09, "slope_of_the_layer's_initial_state_shifts_along_z_in_PBEsol_eV_per_nm": -0.06, "part of the line that is screening by the other layers, in the continuum model, eV": 0.02}, {"line": "Si 2p", "layer": "amorphous SiO₂", "inner_atoms": 13, "of_which_a_hole_counts_in_the_mean": 3, "shift_eV": {"HSE06": 3.99, "r²SCAN": 4.12, "PBEsol": 3.74}, "Si 2p binding energy from the valence edge of Si, eV": {"HSE06": 103.14, "r²SCAN": 103.4, "PBEsol": 103.33}, "standard_deviation_of_their_initial_state_shifts_in_PBEsol_eV": 0.16, "slope_of_the_layer's_initial_state_shifts_along_z_in_PBEsol_eV_per_nm": 0.03, "part of the line that is screening by the other layers, in the continuum model, eV": -0.27}, {"line": "O 1s", "layer": "amorphous SiO₂", "inner_atoms": 29, "of_which_a_hole_counts_in_the_mean": 3, "shift_eV": "the zero", "O 1s binding energy from the valence edge of Si, eV": {"HSE06": 532.17, "r²SCAN": 532.49, "PBEsol": 532.66}, "standard_deviation_of_their_initial_state_shifts_in_PBEsol_eV": 0.17, "slope_of_the_layer's_initial_state_shifts_along_z_in_PBEsol_eV_per_nm": 0.03, "part of the line that is screening by the other layers, in the continuum model, eV": -0.3}], "the_same_atoms_in_the_clean_stack": [{"atom": "Si123", "place": "3.5 Å into the amorphous SiO₂ from interface 1", "bonds_angstrom": {"H124": 1.453, "O189": 1.623, "O199": 1.625, "O180": 1.644}, "iao_charge": 1.56, "Si 2p shift, eV": {"HSE06": 3.26, "r²SCAN": 3.37, "PBEsol": 3.03}, "parts_of_PBEsol's_shift_eV": {"initial_state": 0.94, "final_state": 2.09}}, {"atom": "O193", "place": "3.1 Å into the amorphous SiO₂ from interface 1", "bonds_angstrom": {"Si148": 1.635, "Si5": 1.642}, "bond_angles_degrees": [128], "iao_charge": -0.91, "O 1s shift, eV": {"HSE06": -0.12, "r²SCAN": -0.14, "PBEsol": -0.14}, "parts_of_PBEsol's_shift_eV": {"initial_state": 0.06, "final_state": -0.2}}, {"atom": "Si148", "place": "4.1 Å into the amorphous SiO₂ from interface 1", "bonds_angstrom": {"O195": 1.612, "O183": 1.616, "O193": 1.635, "O167": 1.649}, "iao_charge": 1.83, "Si 2p shift, eV": {"HSE06": 4.19, "r²SCAN": 4.31, "PBEsol": 3.91}, "parts_of_PBEsol's_shift_eV": {"initial_state": 1.66, "final_state": 2.25}}], "with_the_defect": [{"charge": "+1", "net_spin_moment_mu_B": 0, "Fermi levels at which our DFT code's HSE06 has it lowest of the charges that stayed at the defect, in eV over the valence edge of Si where that layer comes nearest, in a gap of 1.13 eV": [0.0, 0.7], "place": "3.2 Å into the amorphous SiO₂ from interface 1", "new_bonds_angstrom": {"Si123–O193": 1.84}, "atoms_with_a_hole": [{"atom": "Si123", "which": "0.0 Å from the defect's centre", "place": "3.3 Å into the amorphous SiO₂ from interface 1", "bonds_angstrom": {"O199": 1.587, "O180": 1.597, "O189": 1.613, "O193": 1.844}, "iao_charge": 1.83, "Si 2p shift, eV": {"HSE06": 5.54}, "change_eV": {"HSE06": 2.29}, "size_check_eV": -0.01}, {"atom": "O193", "which": "1.8 Å from the defect's centre", "place": "3.1 Å into the amorphous SiO₂ from interface 1", "bonds_angstrom": {"Si5": 1.766, "Si123": 1.844, "Si148": 1.911}, "bond_angles_degrees": [111, 111, 128], "iao_charge": -0.84, "O 1s shift, eV": {"HSE06": 2.32, "r²SCAN": 2.16}, "change_eV": {"HSE06": 2.44, "r²SCAN": 2.3}, "size_check_eV": 0.08}, {"atom": "Si148", "which": "3.4 Å from the defect's centre", "place": "4.1 Å into the amorphous SiO₂ from interface 1", "bonds_angstrom": {"O195": 1.593, "O183": 1.6, "O167": 1.61, "O193": 1.911}, "iao_charge": 1.83, "size_check_eV": -0.01}], "near_atoms_angstrom": {"Si123": [0.0, 0.0, 0.0], "O199": [1.56, 0.28, 0.11], "O180": [-0.81, 0.2, 1.36], "O189": [-0.66, 0.85, -1.2], "O193": [-0.01, -1.84, -0.11], "Si5": [-1.64, -2.46, -0.4], "O169": [-2.46, -1.33, -1.12], "Si143": [-0.9, 0.4, 2.98], "Si128": [3.13, 0.25, -0.28], "Si146": [-1.56, 1.67, -2.36], "Si148": [1.02, -3.09, 0.9], "H121": [-0.73, -1.27, -3.19], "O219": [0.53, -0.07, 3.58], "O194": [-2.19, -2.71, 1.1], "O195": [2.51, -2.54, 1.07], "O181": [3.38, -0.99, -1.29], "O167": [0.08, -3.11, 2.21]}, "PBEsol's initial-state changes of the near atoms' lines, with no hole, eV": {"Si123 2p": 2.29, "O199 1s": 1.19, "O180 1s": 1.04, "O189 1s": 1.15, "O193 1s": 2.82, "Si5 2p": 1.22, "O169 1s": 0.96, "Si143 2p": 0.69, "Si128 2p": 0.66, "Si146 2p": 0.84, "Si148 2p": 1.73, "O219 1s": 0.61, "O194 1s": 0.99, "O195 1s": 1.16, "O181 1s": 0.62, "O167 1s": 0.98}}, {"charge": "0", "net_spin_moment_mu_B": 1, "hirshfeld_spins_in_dft's_HSE06": {"Si123": 0.65}, "Fermi levels at which our DFT code's HSE06 has it lowest of the charges that stayed at the defect, in eV over the valence edge of Si where that layer comes nearest, in a gap of 1.13 eV": [0.71, 1.13], "place": "3.5 Å into the amorphous SiO₂ from interface 1", "atoms_with_a_hole": [{"atom": "Si123", "which": "0.0 Å from the defect's centre", "place": "3.5 Å into the amorphous SiO₂ from interface 1", "bonds_angstrom": {"O189": 1.63, "O199": 1.634, "O180": 1.653}, "bond_angles_degrees": [109, 109, 111], "iao_charge": 1.39, "size_check_eV": 0.0}, {"atom": "O193", "which": "3.6 Å from the defect's centre", "place": "3.1 Å into the amorphous SiO₂ from interface 1", "bonds_angstrom": {"Si148": 1.636, "Si5": 1.644}, "bond_angles_degrees": [128], "iao_charge": -0.91, "O 1s shift, eV": {"HSE06": -0.12, "r²SCAN": -0.13, "PBEsol": -0.14}, "parts_of_PBEsol's_shift_eV": {"initial_state": 0.07, "final_state": -0.21}, "change_eV": {"HSE06": 0.01, "r²SCAN": 0.01, "PBEsol": 0.0}, "parts_of_PBEsol's_change_eV": {"initial_state": 0.01, "final_state": -0.01}, "size_check_eV": 0.0}, {"atom": "Si148", "which": "4.7 Å from the defect's centre", "place": "4.1 Å into the amorphous SiO₂ from interface 1", "bonds_angstrom": {"O195": 1.611, "O183": 1.618, "O193": 1.636, "O167": 1.648}, "iao_charge": 1.83, "Si 2p shift, eV": {"HSE06": 4.19, "r²SCAN": 4.31, "PBEsol": 3.91}, "parts_of_PBEsol's_shift_eV": {"initial_state": 1.66, "final_state": 2.25}, "change_eV": {"HSE06": 0.01, "r²SCAN": 0.01, "PBEsol": 0.0}, "parts_of_PBEsol's_change_eV": {"initial_state": 0.01, "final_state": -0.01}, "size_check_eV": 0.0}], "near_atoms_angstrom": {"Si123": [0.0, 0.0, 0.0], "O189": [-0.8, 0.13, -1.41], "O199": [1.38, -0.84, -0.25], "O180": [-0.92, -0.81, 1.11], "Si143": [-1.05, -0.75, 2.73], "Si128": [2.97, -0.93, -0.51], "Si146": [-1.77, 0.61, -2.62], "O218": [-0.15, 3.31, 0.94], "O211": [-1.23, 0.78, 3.2], "O219": [0.37, -1.25, 3.36], "O193": [0.03, -3.63, -0.35], "O169": [-2.36, -2.49, -1.31], "O159": [1.64, 3.14, -1.02], "O222": [3.54, 0.4, -1.24], "O210": [-2.62, 1.91, -2.19], "O160": [2.06, 0.83, 3.31], "O186": [3.79, -1.07, 0.85], "Si148": [0.94, -4.52, 0.68]}, "PBEsol's initial-state changes of the near atoms' lines, with no hole, eV": {"Si123 2p": 0.35, "O189 1s": 0.09, "O199 1s": 0.15, "O180 1s": 0.13, "Si143 2p": 0.01, "Si128 2p": 0.05, "Si146 2p": 0.0, "O218 1s": 0.01, "O211 1s": -0.01, "O219 1s": 0.0, "O193 1s": 0.01, "O169 1s": 0.01, "O159 1s": 0.0, "O222 1s": 0.01, "O210 1s": 0.0, "O160 1s": 0.0, "O186 1s": 0.02}}], "agreement_of_the_functionals_on_the_changes": {"margin": 0.1, "all methods": {"on_each_atom's_sign": {"agree": 1, "disagree": 0, "too_close_to_tell": 2}, "on_each_pair's_order": {"agree": 2, "disagree": 0, "too_close_to_tell": 1}}, "r²SCAN against HSE06": {"on_each_atom's_sign": {"agree": 1, "disagree": 0, "too_close_to_tell": 2}, "on_each_pair's_order": {"agree": 2, "disagree": 0, "too_close_to_tell": 1}, "mean_difference": -0.0467, "mean_absolute_difference_as_percent_of_the_mean_size": 5.7, "mean_absolute_difference_in_changes_between_atoms_as_percent_of_their_mean_size": 5.8}, "PBEsol against HSE06": {"on_each_atom's_sign": {"agree": 0, "disagree": 0, "too_close_to_tell": 2}, "on_each_pair's_order": {"agree": 0, "disagree": 0, "too_close_to_tell": 1}, "mean_difference": -0.01, "mean_absolute_difference_as_percent_of_the_mean_size": null, "mean_absolute_difference_in_changes_between_atoms_as_percent_of_their_mean_size": null}}, "median minutes for one hole on 32 CPUs, with each functional starting from the last one's orbitals": {"PBEsol": 2.9, "r²SCAN": 4.0, "HSE06": 14.7}, "run_times": ["single points of the ground state in VASP, in PBEsol, then r²SCAN, then HSE06, 3 runs (229 to 230 atoms): 1,491 to 4,042 s each on 32 vCPUs (AMD EPYC).", "single points with a core hole in VASP, in PBEsol, then r²SCAN, then HSE06, 15 runs (229 to 230 atoms): 903 to 4,033 s each on 32 vCPUs (AMD EPYC, Intel Xeon).", "single points with a core hole and no empty bands in VASP, from PBEsol's ground state, in PBEsol, 4 runs (229 atoms): 355 to 410 s each on 32 vCPUs (AMD EPYC, Intel Xeon).", "single points with a core hole in VASP, in PBEsol, then r²SCAN (229 atoms): 906 s on 32 vCPUs (AMD EPYC)."]}